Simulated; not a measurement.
{"pair": "Ge–Ru", "atomic_numbers": [32, 44], "series": ["Short-range repulsion between Ge and another atom", "Short-range repulsion between Ru and another atom"], "about": "The energy of two neutral atoms as they're pushed together, over that of the separate atoms in the same method. It sets how an ion scatters and slows in plasma etching, sputtering and implantation. Each value is that of the lowest electronic state found with the nuclei at rest. A real collision can be too fast to stay in that state, and can eject electrons, and in a solid the neighbours change the last few eV.", "method": "All-electron calculations in PySCF, spin-unrestricted, with scalar relativity (spin-free X2C), Gaussian nuclei, density fitting and no spin–orbit coupling. The basis is Dyall's uncontracted all-electron triple-zeta one, to which we added even-tempered diffuse functions, and d and f functions in its gaps. It has no counterpoise correction. Of the functionals, r²SCAN is the main one, and only ωB97M-V has a term for dispersion.", "search": "At each distance r²SCAN searched the spins and the numbers of filled σ, π, δ and φ orbitals, in the like double-zeta basis, with real orbitals and the symmetry C2v. It moved one electron at a time, tried the neighbouring distances' configurations and orbitals, and tried opposite spins on the two atoms. The other methods ranked up to twelve of its configurations within 2 eV of its lowest, in that basis. Its own lowest few and each of theirs were then run in the triple-zeta basis, where each method gives its lowest. They all start from r²SCAN's orbitals, so they can miss a state that it puts higher or lacks, as where Hartree–Fock would part the two spins further, or slide into another of the same symmetry. No solution's stability was tested, so one may be a saddle point, and too high. For each free atom, up to eight within 2 eV were run in every method. A d-block atom was also run from every high-spin filling of its s and d orbitals, and of their hybrids. Under about 100 eV, Hartree–Fock then made a like search of its own for the pair, and gives the lower of its two results. MP2 and CCSD(T) weren't run on that search's states.", "correlated_methods": "CCSD(T) is unrestricted MP2 in the triple-zeta basis, plus the difference between CCSD(T) and MP2 in the double-zeta one, without its highest empty orbitals. For the pair it's the lowest over the configurations that are lowest in r²SCAN, ωB97M-V or MP2. A run with an amplitude over 0.6 has broken down, and isn't counted, for the pair or for an atom. CCSD(T) also needs the same Hartree–Fock determinant in both bases. So under 100 eV it isn't given where a jump in the difference between their MP2 correlation energies suggests otherwise, as at about 0.2% of points. MP2 and CCSD(T) correlate the outer 28 of the 76 electrons, and are given only at distances where a gap still lies between those and the rest. In MP2 tests of four heavy pairs that freeze shallow shells, that raised the repulsion by up to 4% at 20 to 110 eV, and by up to 16% at a few eV.", "formulas": "ZBL, Kr–C and Molière aren't calculations of this pair. They're the general screened Coulomb formulas that simulators of sputtering and implantation use, with the last two on Firsov's screening length, as in SDTrimSP's manual (Mutzke et al., report IPP 2019-02).", "numerical_checks": "A sample of 89 pairs was searched again, about twice as widely. Atoms with open d shells are the hardest to search, and there is one such atom in 39 of those pairs, and two in 14. Of the sample's 1845 distances, the second search was over 0.05 eV lower at 5 (at worst by 0.08 eV, for Mg–La at 2.2 Å, or 4% of its energy of 2.11 eV), and the first at 4 (at worst by 0.12 eV, for Br–Zr at 2 Å, or 7.1% of its energy of -1.67 eV). At 24 test geometries of 12 pairs, a much finer grid, exact integrals on the same density, and dropping fewer nearly dependent functions each moved r²SCAN's repulsion by at most 0.004 eV, and at most 0.7%.", "lab_check": "This sort of pair hasn't been checked against measurements, which we have only for pairs of noble gases. Pairs of noble gases missed our check against 26 curves of 14 pairs, which were fitted to the scattering of fast beams between 1954 and 1974, and mostly come from one review (Leonas, Sov. Phys. Usp. 15, 266 (1973)). At the middles of those curves, from 0.4 to 78 eV, r²SCAN's closest approach is off by a mean 5.4% (the mark was 5%, the signed mean is +3.7% and the worst 13%), CCSD(T)'s by 5.4% and the ZBL formula's by 9.7%. In its changes between pairs, of a mean 0.61 Å, r²SCAN is off by 21% (the mark was a third), with the right sign in 219 of the 222 over 0.1 Å.", "doubts": ["Some of these results are doubtful; see the notes after them."], "free_atoms_in_r²SCAN": {"Ge": {"spin": 2, "highest_filled_level_eV": -4.69}, "Ru": {"spin": 4, "highest_filled_level_eV": -4.29}}, "energies_eV": [{"distance_Å": 0.3, "r²SCAN": 8835.3, "LDA": 8814.2, "PBE0": 8831.1, "ωB97M-V": 8835.7, "Hartree–Fock": 8846.4, "ZBL": 8959.2, "Kr–C": 8683.7, "Molière": 9124.2}, {"distance_Å": 0.35, "r²SCAN": 5913.8, "LDA": 5895.4, "PBE0": 5909.8, "ωB97M-V": 5913.5, "Hartree–Fock": 5922.2, "ZBL": 6025.4, "Kr–C": 5847.9, "Molière": 6415.1}, {"distance_Å": 0.4, "r²SCAN": 4105.1, "LDA": 4090.0, "PBE0": 4101.9, "ωB97M-V": 4105.1, "Hartree–Fock": 4112.2, "ZBL": 4192.7, "Kr–C": 4064.5, "Molière": 4653.7}, {"distance_Å": 0.45, "r²SCAN": 2965.3, "LDA": 2952.9, "PBE0": 2963.6, "ωB97M-V": 2966.3, "Hartree–Fock": 2974.0, "ZBL": 2998.3, "Kr–C": 2897.7, "Molière": 3452.4}, {"distance_Å": 0.5, "r²SCAN": 2146.9, "LDA": 2136.8, "PBE0": 2145.7, "ωB97M-V": 2147.7, "Hartree–Fock": 2153.7, "ZBL": 2192.4, "Kr–C": 2109.9, "Molière": 2603.8}, {"distance_Å": 0.6, "r²SCAN": 1124.6, "LDA": 1117.7, "PBE0": 1124.0, "ωB97M-V": 1125.2, "Hartree–Fock": 1129.0, "ZBL": 1235.0, "Kr–C": 1177.0, "Molière": 1533.6}, {"distance_Å": 0.7, "r²SCAN": 636.8, "LDA": 631.4, "PBE0": 636.6, "ωB97M-V": 637.3, "Hartree–Fock": 641.0, "ZBL": 733.1, "Kr–C": 692.0, "Molière": 932.7}, {"distance_Å": 0.8, "r²SCAN": 385.0, "LDA": 380.4, "PBE0": 385.1, "ωB97M-V": 385.6, "Hartree–Fock": 389.9, "ZBL": 452.4, "Kr–C": 423.0, "Molière": 579.8}, {"distance_Å": 0.9, "r²SCAN": 241.1, "LDA": 236.8, "PBE0": 241.2, "ωB97M-V": 241.5, "Hartree–Fock": 246.3, "MP2": 239.9, "CCSD(T)": 241.3, "ZBL": 287.8, "Kr–C": 266.1, "Molière": 366.4}, {"distance_Å": 1.0, "r²SCAN": 152.3, "LDA": 148.4, "PBE0": 152.6, "ωB97M-V": 152.8, "Hartree–Fock": 157.7, "MP2": 151.3, "CCSD(T)": 152.7, "ZBL": 187.7, "Kr–C": 171.2, "Molière": 234.4}, {"distance_Å": 1.1, "r²SCAN": 95.92, "LDA": 92.38, "PBE0": 96.36, "ωB97M-V": 96.48, "Hartree–Fock": 101.8, "MP2": 94.97, "CCSD(T)": 96.34, "ZBL": 125.1, "Kr–C": 111.9, "Molière": 151.5}, {"distance_Å": 1.2, "r²SCAN": 59.54, "LDA": 56.37, "PBE0": 59.98, "ωB97M-V": 59.94, "Hartree–Fock": 65.29, "MP2": 57.67, "CCSD(T)": 59.76, "ZBL": 85.01, "Kr–C": 74.11, "Molière": 98.77}, {"distance_Å": 1.3, "r²SCAN": 36.15, "LDA": 33.29, "PBE0": 36.47, "ωB97M-V": 36.26, "Hartree–Fock": 41.89, "MP2": 34.39, "CCSD(T)": 36.26, "ZBL": 58.76, "Kr–C": 49.57, "Molière": 64.82}, {"distance_Å": 1.4, "r²SCAN": 21.3, "LDA": 18.64, "PBE0": 21.55, "ωB97M-V": 21.24, "Hartree–Fock": 26.53, "MP2": 19.52, "CCSD(T)": 21.3, "ZBL": 41.27, "Kr–C": 33.42, "Molière": 42.8}, {"distance_Å": 1.5, "r²SCAN": 11.86, "LDA": 9.337, "PBE0": 12.09, "ωB97M-V": 11.74, "Hartree–Fock": 16.51, "MP2": 10.06, "CCSD(T)": 11.82, "ZBL": 29.41, "Kr–C": 22.68, "Molière": 28.4}, {"distance_Å": 1.6, "r²SCAN": 5.539, "LDA": 3.444, "PBE0": 5.928, "ωB97M-V": 5.761, "Hartree–Fock": 10.17, "MP2": 4.04, "CCSD(T)": 5.769, "ZBL": 21.24, "Kr–C": 15.47, "Molière": 18.93}, {"distance_Å": 1.8, "r²SCAN": -0.917, "LDA": -2.744, "PBE0": -0.477, "ωB97M-V": -0.437, "Hartree–Fock": 3.585, "MP2": -2.222, "CCSD(T)": -0.824, "ZBL": 11.47, "Kr–C": 7.295, "Molière": 8.509}, {"distance_Å": 2.0, "r²SCAN": -3.149, "LDA": -4.839, "PBE0": -2.663, "ωB97M-V": -2.538, "Hartree–Fock": 0.925, "MP2": -4.064, "CCSD(T)": -3.036, "ZBL": 6.444, "Kr–C": 3.487, "Molière": 3.872}], "closest_approach": {"about": "The turning point of a head-on collision with that energy in the centre-of-mass frame, by interpolating each method's energies.", "values": [{"energy_eV": 1, "distance_Å": {"r²SCAN": 1.716, "LDA": 1.658, "PBE0": 1.731, "ωB97M-V": 1.731, "Hartree–Fock": 1.99, "MP2": 1.672, "CCSD(T)": 1.72, "ZBL": 2.72, "Kr–C": 2.345, "Molière": 2.35}, "formulas'_errors_in_%_of_r²SCAN's_distance": {"ZBL": 58.5, "Kr–C": 36.6, "Molière": 36.9}, "of_the_methods_but_Hartree–Fock": {"spread_in_%_of_r²SCAN's_distance": 4.3, "against_ZBL": "all stop the atoms closer together"}}, {"energy_eV": 3, "distance_Å": {"r²SCAN": 1.657, "LDA": 1.61, "PBE0": 1.668, "ωB97M-V": 1.666, "Hartree–Fock": 1.83, "MP2": 1.623, "CCSD(T)": 1.662, "ZBL": 2.283, "Kr–C": 2.041, "Molière": 2.065}, "formulas'_errors_in_%_of_r²SCAN's_distance": {"ZBL": 37.8, "Kr–C": 23.2, "Molière": 24.6}, "of_the_methods_but_Hartree–Fock": {"spread_in_%_of_r²SCAN's_distance": 3.5, "against_ZBL": "all stop the atoms closer together"}}, {"energy_eV": 10, "distance_Å": {"r²SCAN": 1.525, "LDA": 1.491, "PBE0": 1.529, "ωB97M-V": 1.525, "Hartree–Fock": 1.603, "MP2": 1.501, "CCSD(T)": 1.526, "ZBL": 1.846, "Kr–C": 1.716, "Molière": 1.759}, "formulas'_errors_in_%_of_r²SCAN's_distance": {"ZBL": 21.1, "Kr–C": 12.5, "Molière": 15.3}, "of_the_methods_but_Hartree–Fock": {"spread_in_%_of_r²SCAN's_distance": 2.5, "against_ZBL": "all stop the atoms closer together"}}, {"energy_eV": 30, "distance_Å": {"r²SCAN": 1.336, "LDA": 1.319, "PBE0": 1.338, "ωB97M-V": 1.336, "Hartree–Fock": 1.373, "MP2": 1.325, "CCSD(T)": 1.336, "ZBL": 1.494, "Kr–C": 1.428, "Molière": 1.487}, "formulas'_errors_in_%_of_r²SCAN's_distance": {"ZBL": 11.8, "Kr–C": 6.9, "Molière": 11.3}, "of_the_methods_but_Hartree–Fock": {"spread_in_%_of_r²SCAN's_distance": 1.4, "against_ZBL": "all stop the atoms closer together"}}, {"energy_eV": 100, "distance_Å": {"r²SCAN": 1.091, "LDA": 1.083, "PBE0": 1.092, "ωB97M-V": 1.092, "Hartree–Fock": 1.104, "MP2": 1.089, "CCSD(T)": 1.092, "ZBL": 1.157, "Kr–C": 1.127, "Molière": 1.197}, "formulas'_errors_in_%_of_r²SCAN's_distance": {"ZBL": 6.1, "Kr–C": 3.3, "Molière": 9.7}, "of_the_methods_but_Hartree–Fock": {"spread_in_%_of_r²SCAN's_distance": 0.8, "against_ZBL": "all stop the atoms closer together"}}, {"energy_eV": 300, "distance_Å": {"r²SCAN": 0.853, "LDA": 0.85, "PBE0": 0.853, "ωB97M-V": 0.853, "Hartree–Fock": 0.856, "ZBL": 0.891, "Kr–C": 0.874, "Molière": 0.944}, "formulas'_errors_in_%_of_r²SCAN's_distance": {"ZBL": 4.4, "Kr–C": 2.4, "Molière": 10.8}, "of_the_methods_but_Hartree–Fock": {"spread_in_%_of_r²SCAN's_distance": 0.4, "against_ZBL": "all stop the atoms closer together"}}, {"energy_eV": 1000, "distance_Å": {"r²SCAN": 0.62, "LDA": 0.619, "PBE0": 0.62, "ωB97M-V": 0.62, "Hartree–Fock": 0.62, "ZBL": 0.639, "Kr–C": 0.63, "Molière": 0.686}, "formulas'_errors_in_%_of_r²SCAN's_distance": {"ZBL": 3.2, "Kr–C": 1.6, "Molière": 10.6}, "of_the_methods_but_Hartree–Fock": {"spread_in_%_of_r²SCAN's_distance": 0.2, "against_ZBL": "all stop the atoms closer together"}}, {"energy_eV": 3000, "distance_Å": {"r²SCAN": 0.4482, "LDA": 0.4476, "PBE0": 0.4481, "ωB97M-V": 0.4482, "Hartree–Fock": 0.4486, "ZBL": 0.4499, "Kr–C": 0.4447, "Molière": 0.4746}, "formulas'_errors_in_%_of_r²SCAN's_distance": {"ZBL": 0.4, "Kr–C": -0.8, "Molière": 5.9}, "of_the_methods_but_Hartree–Fock": {"spread_in_%_of_r²SCAN's_distance": 0.2, "against_ZBL": "all stop the atoms closer together"}}]}, "momentum_transfer_cross_section": {"about": "The classical scattering integral of 1 − cos θ over the impact area, at that energy in the centre-of-mass frame, by our own quadrature. A calculated curve counts only where it's positive, so the pair's attraction is left out. The nuclear stopping is the energy that the moving atom loses to one at rest, integrated over the impact area, and so is that area times half its loss in a head-on collision. It's for the elements' mean masses, and leaves out electronic stopping.", "values": [{"energy_eV": 100, "area_Å²": {"r²SCAN": 4.3, "LDA": 4.23, "PBE0": 4.31, "ωB97M-V": 4.31, "MP2": 4.27, "CCSD(T)": 4.31, "ZBL": 4.91, "Kr–C": 4.62, "Molière": 5.13}, "formulas'_errors_in_%_of_r²SCAN's_area": {"ZBL": 14.0, "Kr–C": 7.3, "Molière": 19.4}, "nuclear_stopping": {"Ge on Ru": {"energy_in_the_laboratory_eV": 172, "eV_Å²": {"r²SCAN": 360.0, "ZBL": 410.0}}, "Ru on Ge": {"energy_in_the_laboratory_eV": 239, "eV_Å²": {"r²SCAN": 501.0, "ZBL": 571.0}}}}, {"energy_eV": 300, "area_Å²": {"r²SCAN": 2.74, "LDA": 2.72, "PBE0": 2.74, "ωB97M-V": 2.75, "ZBL": 2.98, "Kr–C": 2.86, "Molière": 3.3}, "formulas'_errors_in_%_of_r²SCAN's_area": {"ZBL": 8.6, "Kr–C": 4.3, "Molière": 20.3}, "nuclear_stopping": {"Ge on Ru": {"energy_in_the_laboratory_eV": 516, "eV_Å²": {"r²SCAN": 688.0, "ZBL": 747.0}}, "Ru on Ge": {"energy_in_the_laboratory_eV": 717, "eV_Å²": {"r²SCAN": 957.0, "ZBL": 1040.0}}}}, {"energy_eV": 1000, "area_Å²": {"r²SCAN": 1.48, "LDA": 1.48, "PBE0": 1.48, "ωB97M-V": 1.49, "ZBL": 1.59, "Kr–C": 1.54, "Molière": 1.83}, "formulas'_errors_in_%_of_r²SCAN's_area": {"ZBL": 7.4, "Kr–C": 4.0, "Molière": 23.3}, "nuclear_stopping": {"Ge on Ru": {"energy_in_the_laboratory_eV": 1719, "eV_Å²": {"r²SCAN": 1240.0, "ZBL": 1330.0}}, "Ru on Ge": {"energy_in_the_laboratory_eV": 2392, "eV_Å²": {"r²SCAN": 1730.0, "ZBL": 1860.0}}}}, {"energy_eV": 3000, "area_Å²": {"r²SCAN": 0.803, "LDA": 0.801, "PBE0": 0.803, "ωB97M-V": 0.803, "ZBL": 0.824, "Kr–C": 0.803, "Molière": 0.939}, "formulas'_errors_in_%_of_r²SCAN's_area": {"ZBL": 2.6, "Kr–C": 0.0, "Molière": 16.9}, "nuclear_stopping": {"Ge on Ru": {"energy_in_the_laboratory_eV": 5156, "eV_Å²": {"r²SCAN": 2020.0, "ZBL": 2070.0}}, "Ru on Ge": {"energy_in_the_laboratory_eV": 7175, "eV_Å²": {"r²SCAN": 2800.0, "ZBL": 2880.0}}}}]}, "electronic_states": {"about": "In r²SCAN. The screening is the energy as a share of the bare nuclei's repulsion. The spin is the excess of electrons with one spin over those with the other, or 2S. Where S² is well over S(S + 1), the determinant mixes several spin states, and its spin needn't be the true ground state's. Other methods' spins are given where their lowest configuration's differs. A dipole is positive if the second atom's end is. The next configuration's energy is over the lowest's, and is given only where one that was run lies within 1 eV. It has to differ in its numbers of σ, π, δ or φ electrons, or of doubly filled orbitals.", "values": [{"distance_Å": 0.3, "screening": 0.131, "electrons": "30 σ, 32 π, 12 δ, 2 φ", "spin": 0, "S²": 1.0, "highest_filled_level_eV": -4.02, "dipole_D": -2.83, "spin_in_other_methods": {"LDA": 2, "PBE0": 2, "ωB97M-V": 2, "Hartree–Fock": 2}, "next_configuration_eV": 0.91, "starts_tried": 19}, {"distance_Å": 0.35, "screening": 0.102, "electrons": "28 σ, 36 π, 12 δ", "spin": 0, "S²": 0.0, "highest_filled_level_eV": -5.03, "dipole_D": 0.62, "spin_in_other_methods": {"Hartree–Fock": 2}, "next_configuration_eV": 0.18, "starts_tried": 13}, {"distance_Å": 0.4, "screening": 0.081, "electrons": "28 σ, 36 π, 12 δ", "spin": 0, "S²": 0.0, "highest_filled_level_eV": -5.35, "dipole_D": 0.48, "spin_in_other_methods": {"Hartree–Fock": 2}, "next_configuration_eV": 0.14, "starts_tried": 15}, {"distance_Å": 0.45, "screening": 0.0658, "electrons": "30 σ, 34 π, 12 δ", "spin": 2, "S²": 2.04, "highest_filled_level_eV": -5.46, "dipole_D": 0.71, "next_configuration_eV": 0.87, "starts_tried": 14}, {"distance_Å": 0.5, "screening": 0.0529, "electrons": "31 σ, 33 π, 12 δ", "spin": 2, "S²": 2.0, "highest_filled_level_eV": -3.97, "dipole_D": -0.82, "spin_in_other_methods": {"LDA": 0, "PBE0": 0, "ωB97M-V": 0}, "next_configuration_eV": 0.18, "starts_tried": 13}, {"distance_Å": 0.6, "screening": 0.0333, "electrons": "32 σ, 32 π, 12 δ", "spin": 0, "S²": 0.0, "highest_filled_level_eV": -4.36, "dipole_D": -1.85, "starts_tried": 8}, {"distance_Å": 0.7, "screening": 0.022, "electrons": "32 σ, 32 π, 12 δ", "spin": 0, "S²": 0.0, "highest_filled_level_eV": -4.38, "dipole_D": -1.9, "starts_tried": 7}, {"distance_Å": 0.8, "screening": 0.0152, "electrons": "32 σ, 32 π, 12 δ", "spin": 0, "S²": 0.0, "highest_filled_level_eV": -4.32, "dipole_D": -2.12, "next_configuration_eV": 0.85, "starts_tried": 7}, {"distance_Å": 0.9, "screening": 0.0107, "electrons": "32 σ, 32 π, 12 δ", "spin": 0, "S²": 0.0, "highest_filled_level_eV": -4.21, "dipole_D": -2.31, "spin_in_other_methods": {"Hartree–Fock": 2}, "next_configuration_eV": 0.39, "starts_tried": 11}, {"distance_Å": 1.0, "screening": 0.00751, "electrons": "32 σ, 32 π, 12 δ", "spin": 0, "S²": 0.0, "highest_filled_level_eV": -4.14, "dipole_D": -2.06, "spin_in_other_methods": {"Hartree–Fock": 2}, "next_configuration_eV": 0.29, "starts_tried": 11}, {"distance_Å": 1.1, "screening": 0.0052, "electrons": "32 σ, 32 π, 12 δ", "spin": 0, "S²": 0.0, "highest_filled_level_eV": -3.93, "dipole_D": -0.87, "spin_in_other_methods": {"Hartree–Fock": 2}, "next_configuration_eV": 0.63, "starts_tried": 8}, {"distance_Å": 1.2, "screening": 0.00352, "electrons": "32 σ, 32 π, 12 δ", "spin": 0, "S²": 0.02, "highest_filled_level_eV": -3.62, "dipole_D": 0.43, "spin_in_other_methods": {"Hartree–Fock": 2}, "next_configuration_eV": 0.4, "starts_tried": 27}, {"distance_Å": 1.3, "screening": 0.00232, "electrons": "32 σ, 32 π, 12 δ", "spin": 0, "S²": 0.0, "highest_filled_level_eV": -3.8, "dipole_D": 0.66, "next_configuration_eV": 0.74, "starts_tried": 29}, {"distance_Å": 1.4, "screening": 0.00147, "electrons": "32 σ, 32 π, 12 δ", "spin": 0, "S²": 0.0, "highest_filled_level_eV": -3.58, "dipole_D": 0.69, "spin_in_other_methods": {"Hartree–Fock": 2}, "next_configuration_eV": 0.5, "starts_tried": 27}, {"distance_Å": 1.5, "screening": 0.000878, "electrons": "33 σ, 32 π, 11 δ", "spin": 2, "S²": 2.01, "highest_filled_level_eV": -4.17, "dipole_D": -0.33, "spin_in_other_methods": {"LDA": 0, "PBE0": 0, "ωB97M-V": 0, "MP2": 0, "CCSD(T)": 0}, "next_configuration_eV": 0.0, "starts_tried": 29}, {"distance_Å": 1.6, "screening": 0.000437, "electrons": "33 σ, 32 π, 11 δ", "spin": 2, "S²": 2.02, "highest_filled_level_eV": -4.31, "dipole_D": 0.15, "spin_in_other_methods": {"LDA": 0, "ωB97M-V": 0, "MP2": 0}, "next_configuration_eV": 0.35, "starts_tried": 33}, {"distance_Å": 1.8, "screening": -8.14e-05, "electrons": "33 σ, 32 π, 11 δ", "spin": 2, "S²": 2.03, "highest_filled_level_eV": -4.54, "dipole_D": 0.81, "spin_in_other_methods": {"MP2": 0}, "next_configuration_eV": 0.77, "starts_tried": 29}, {"distance_Å": 2.0, "screening": -0.000311, "electrons": "33 σ, 32 π, 11 δ", "spin": 2, "S²": 2.07, "highest_filled_level_eV": -4.44, "dipole_D": 1.09, "next_configuration_eV": 0.35, "starts_tried": 32}]}, "convergence_with_the_basis": [{"distance_Å": 0.45, "r²SCAN_eV": {"double_zeta": 3003.2, "triple_zeta": 2965.3, "quadruple_zeta": 2960.7}, "triple_over_quadruple_in_%": 0.2}, {"distance_Å": 0.9, "r²SCAN_eV": {"double_zeta": 243.2, "triple_zeta": 241.1, "quadruple_zeta": 240.0}, "triple_over_quadruple_in_%": 0.5}, {"distance_Å": 1.3, "r²SCAN_eV": {"double_zeta": 36.57, "triple_zeta": 36.15, "quadruple_zeta": 36.02}, "triple_over_quadruple_in_%": 0.4}, {"distance_Å": 1.6, "r²SCAN_eV": {"double_zeta": 5.619, "triple_zeta": 5.539, "quadruple_zeta": 5.516}, "triple_over_quadruple_in_%": 0.4}], "against_VASP": {"about": "How close VASP's PAW files can come. These are other runs than those above: r²SCAN without spin and with Fermi smearing of 0.3 eV, for the pair and its atoms, so that both codes treat spin and occupations alike. The values are free energies. VASP had its PBE-made files, a cubic box of 11 Å and the stated cutoff. Its error is against PySCF with all electrons, and includes those of its frozen cores, its overlapping spheres, its cutoff and its box, and that of PySCF's basis. The box's reached 3.5% in tests with Cs, at 3 eV. VASP's error is given as a percentage only where the all-electron repulsion is over 3 eV. A null is a run that didn't converge or finish, as VASP's may not where its spheres overlap far.", "values": [{"distance_Å": 1.0, "all_electrons_eV": 150.6, "VASP_eV": {"Ge and Ru at 400 eV": 61.46, "Ge_d and Ru_pv at 400 eV": 104.1, "Ge_sv_GW and Ru_sv_GW at 900 eV": 204.6}, "error_in_%": {"Ge and Ru at 400 eV": -59.2, "Ge_d and Ru_pv at 400 eV": -30.9, "Ge_sv_GW and Ru_sv_GW at 900 eV": 35.8}}, {"distance_Å": 1.1, "all_electrons_eV": 94.31, "VASP_eV": {"Ge and Ru at 400 eV": 41.83, "Ge_d and Ru_pv at 400 eV": 58.68, "Ge_sv_GW and Ru_sv_GW at 900 eV": 115.6}, "error_in_%": {"Ge and Ru at 400 eV": -55.6, "Ge_d and Ru_pv at 400 eV": -37.8, "Ge_sv_GW and Ru_sv_GW at 900 eV": 22.6}}, {"distance_Å": 1.2, "all_electrons_eV": 57.92, "VASP_eV": {"Ge and Ru at 400 eV": 28.18, "Ge_d and Ru_pv at 400 eV": 34.0, "Ge_sv_GW and Ru_sv_GW at 900 eV": 65.73}, "error_in_%": {"Ge and Ru at 400 eV": -51.4, "Ge_d and Ru_pv at 400 eV": -41.3, "Ge_sv_GW and Ru_sv_GW at 900 eV": 13.5}}, {"distance_Å": 1.3, "all_electrons_eV": 34.54, "VASP_eV": {"Ge and Ru at 400 eV": 18.55, "Ge_d and Ru_pv at 400 eV": 20.48, "Ge_sv_GW and Ru_sv_GW at 900 eV": 37.33}, "error_in_%": {"Ge and Ru at 400 eV": -46.3, "Ge_d and Ru_pv at 400 eV": -40.7, "Ge_sv_GW and Ru_sv_GW at 900 eV": 8.1}}, {"distance_Å": 1.4, "all_electrons_eV": 19.59, "VASP_eV": {"Ge and Ru at 400 eV": 11.54, "Ge_d and Ru_pv at 400 eV": 12.51, "Ge_sv_GW and Ru_sv_GW at 900 eV": 20.57}, "error_in_%": {"Ge and Ru at 400 eV": -41.1, "Ge_d and Ru_pv at 400 eV": -36.1, "Ge_sv_GW and Ru_sv_GW at 900 eV": 5.0}}, {"distance_Å": 1.5, "all_electrons_eV": 10.02, "VASP_eV": {"Ge and Ru at 400 eV": 6.265, "Ge_d and Ru_pv at 400 eV": 7.13, "Ge_sv_GW and Ru_sv_GW at 900 eV": 10.37}, "error_in_%": {"Ge and Ru at 400 eV": -37.5, "Ge_d and Ru_pv at 400 eV": -28.8, "Ge_sv_GW and Ru_sv_GW at 900 eV": 3.5}}, {"distance_Å": 1.6, "all_electrons_eV": 3.906, "VASP_eV": {"Ge and Ru at 400 eV": 2.276, "Ge_d and Ru_pv at 400 eV": 3.089, "Ge_sv_GW and Ru_sv_GW at 900 eV": 4.066}, "error_in_%": {"Ge and Ru at 400 eV": -41.7, "Ge_d and Ru_pv at 400 eV": -20.9, "Ge_sv_GW and Ru_sv_GW at 900 eV": 4.1}}, {"distance_Å": 1.8, "all_electrons_eV": -2.32, "VASP_eV": {"Ge and Ru at 400 eV": -2.597, "Ge_d and Ru_pv at 400 eV": -2.189, "Ge_sv_GW and Ru_sv_GW at 900 eV": -2.263}}, {"distance_Å": 2.0, "all_electrons_eV": -4.412, "VASP_eV": {"Ge and Ru at 400 eV": -4.486, "Ge_d and Ru_pv at 400 eV": -4.371, "Ge_sv_GW and Ru_sv_GW at 900 eV": -4.393}}, {"distance_Å": 2.2, "all_electrons_eV": -4.7, "VASP_eV": {"Ge and Ru at 400 eV": -4.744, "Ge_d and Ru_pv at 400 eV": -4.695, "Ge_sv_GW and Ru_sv_GW at 900 eV": -4.696}}]}, "notes_on_the_results": {"doubts": ["At 1.5, 1.6 Å MP2 is over 1.5 eV and over 10% from CCSD(T), so its second order isn't enough there."]}, "run_times": ["a free atom's levels in PySCF, in r²SCAN and then Hartree–Fock, to choose its frozen core, 2 runs (1 atoms): 3 to 31 s each on 16 vCPUs (AMD EPYC).", "all-electron runs of a free atom in PySCF: a search of its configurations in r²SCAN, and then LDA, PBE0, ωB97M-V, Hartree–Fock, MP2 and CCSD(T), 2 runs (1 atoms): 18 to 635 s each on 16 vCPUs (AMD EPYC).", "all-electron runs of the pair at each distance in PySCF: a search of its configurations in r²SCAN, and then LDA, PBE0, ωB97M-V, Hartree–Fock, MP2 and CCSD(T) (2 atoms): 2,481 s on 32 vCPUs (AMD EPYC).", "a search of the pair's configurations, in all-electron Hartree–Fock in PySCF (2 atoms): 2,721 s on 16 vCPUs (AMD EPYC).", "all-electron runs of a free atom in PySCF, from each high-spin filling of its s and d orbitals: r²SCAN, LDA, PBE0, ωB97M-V, Hartree–Fock, MP2 and CCSD(T) (1 atoms): 484 s on 16 vCPUs (AMD EPYC).", "all-electron r²SCAN single points without spin in PySCF, of the pair and its atoms (2 atoms): 144 s on 16 vCPUs (AMD EPYC)."]}